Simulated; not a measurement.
{"formula": "KBeMnSe3", "space_group": "Cmcm", "property": "relaxed structure and formation energy", "method": {"name": "r²SCAN", "program": "dft", "known_error": "On magnetic metals in our tests, it missed measured formation enthalpies by 0.08 eV per atom and volumes by 2% on average. Its competing phases and elements may have used any of our builds. Put on one zero, their energies agreed within 0.13 meV per atom in nine of ten, but about one magnetic run in fifty ended in another state."}, "notes": ["A learned potential took the relaxation's first steps, and DFT finished it. No distortion of lower symmetry was looked for, except any that an order of spins or orbitals brings, so the crystal may be unstable against one.", "The hull is built from a list of measured and predicted phases of these elements, in the same method. Most of those were relaxed by a learned potential and then loosely by DFT, which in a few left the potential's cell as it was.", "In our tests the cohesive energies of 22 transition metals missed by 0.4 eV per atom on average, and a compound carries its elements' errors in proportion.", "The states at the Fermi level are averaged over about 0.1 eV.", "A label such as Se1 counts that element's sites, in the structure's order.", "Our list of phases has no other structure of this formula, so none was compared.", "Without a U, r²SCAN can turn an insulating sulfide or selenide with moments into a metal, as r²SCAN did GaV₄S₈ in our tests, though most such metals had no gap in HSE06 either.", "r²SCAN can give a metal moments that are too large, or that the real one lacks, and can choose the wrong order."], "caution": "Some of these results are doubtful; see the notes after them.", "structure": {"cell": {"a": 3.71, "b": 14.621, "c": 10.181}, "sites": [["K", "4c", 0, 0.2585, 0.25], ["Be", "4c", 0, 0.5339, 0.25], ["Mn", "4a", 0, 0, 0], ["Se", "4c", 0, 0.9439, 0.25], ["Se", "8f", 0, 0.3864, 0.563]], "relaxed_in": "r²SCAN", "before_relaxation": {"source": "a calculated one from the Open Quantum Materials Database", "space_group": "Cmcm", "cell": {"a": 3.725, "b": 14.676, "c": 10.115}, "sites": [["K", "4c", 0, 0.2577, 0.25], ["Be", "4c", 0, 0.5333, 0.25], ["Mn", "4a", 0, 0, 0], ["Se", "4c", 0, 0.9434, 0.25], ["Se", "8f", 0, 0.3866, 0.5614]]}}, "values": {"formation_energy_eV_per_atom": -1.02, "energy_above_hull_meV_per_atom": 23, "cohesive_energy_eV_per_atom": 3.6, "band_gap_eV": 0.0, "states_at_fermi_level_per_eV_per_atom": 0.26, "unenhanced_sommerfeld_coefficient_mJ_per_K2_per_mol_of_atoms": 0.62, "density_g_per_cm3": 4.09, "volume_Å3_per_atom": 23.01, "magnetic_order": "antiferromagnetic", "kind_of_order_is_decided_in_this_method": false, "net_moment_μB_per_formula_unit": 0.0, "dimensions_of_bonding": 3, "is_polar": false, "nearest_neighbours_Å": {"Be–Se": 2.23, "Mn–Se": 2.57, "K–Se": 3.28}, "neighbours": {"K": "8 Se (2 at 3.28, 4 at 3.40 and 2 at 3.69 Å) and 2 K at 3.71 Å", "Be": "4 Se (2 at 2.23 and 2 at 2.27 Å) [BeSe₄ tetrahedron, angles 108 to 117°]", "Mn": "6 Se (4 at 2.57 and 2 at 2.67 Å) [MnSe₆ octahedron]", "Se1": "2 Be at 2.27 Å (109° apart), 2 Mn at 2.67 Å and 2 K at 3.28 Å", "Se2": "1 Be at 2.23 Å, 2 Mn at 2.57 Å and 3 K (2 at 3.40 and 1 at 3.69 Å)"}, "shortest_distances_of_other_pairs_Å": {"Be–Mn": 3.19, "Be–Be": 3.71, "Mn–Mn": 3.71, "K–Be": 3.77}, "lowest_mixture_of_other_formulas": [{"formula": "K2Mn3Se4", "space_group": "Ibam", "share_of_atoms": 0.5, "formation_energy_eV_per_atom": -1.195, "structure_is_by_analogy": true}, {"formula": "BeSe", "space_group": "F-43m", "share_of_atoms": 0.333, "formation_energy_eV_per_atom": -0.939, "structure_is_from": "the Materials Project"}, {"formula": "K2Se3", "space_group": "Cmc2_1", "share_of_atoms": 0.093, "formation_energy_eV_per_atom": -0.954, "structure_is_from": "the Materials Project"}, {"formula": "KSe3", "space_group": "P2_1/c", "share_of_atoms": 0.074, "formation_energy_eV_per_atom": -0.605, "structure_is_by_analogy": true}], "energy_above_that_mixture_meV_per_atom": 23}, "notes_on_the_results": {"notes": ["Through its 4 Se, Be shares edges with 4 Mn, and corners with 2 Be (Be–Se–Be 109°). Through its 6 Se, Mn shares edges with 4 Be and 2 Mn, and corners with 2 Mn (Mn–Se–Mn 144°). That count leaves out K.", "The formation energy is relative to bcc K, hcp Be, antiferromagnetic δ-Mn (lower in r²SCAN than its usual form) and trigonal Se.", "The magnetic order is undecided, since the lowest states are too close to rank with confidence.", "It has no gap, as the valence and conduction bands overlap, by at least 0.56 eV."]}, "run_times": {"relaxation_and_ground_state": ["The learned potential PET-OMat, first guess at the structure, which DFT may not use (12 atoms): 10 s on 4 vCPUs (AMD EPYC).", "r²SCAN single point, 3 runs (12 atoms, spin-polarised): from 12 s (48 k-points) to 32 s (144 k-points, light settings) on 4 vCPUs, summing to 71 s.", "r²SCAN single point, 17 runs (spin-polarised): from 6 s (12 atoms, 180 k-points, light settings) to 1.9 min (48 atoms, 36 k-points, light settings) on 16 vCPUs, summing to 9.6 min.", "r²SCAN relaxation, 3 runs (spin-polarised): from 30 s (12 atoms, 144 k-points, 5 steps) to 47 s (24 atoms, 72 k-points, 7 steps) on 16 vCPUs, summing to 2.0 min.", "r²SCAN single point with band energies, 3 runs (24 atoms, 240 k-points, spin-polarised): from 1.8 min (bands at 30 k-points) to 2.9 min (bands at 161 k-points) on 16 vCPUs (Intel Xeon), summing to 6.9 min.", "Together these used 5.0 vCPU-hours."]}}